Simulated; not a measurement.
{"formula": "C6H12BNO6", "space_group": "C222_1", "property": "band gap under pressure", "method": {"name": "r²SCAN+rVV10, from cells of slightly less and more volume with the shape and atoms relaxed, at 0 K", "program": "dft", "known_error": "In our tests of r²SCAN on nine mostly stiff crystals without moments, the gap's dE/d ln V was on average 1.0 eV from the measured one and its dE/dP 7 meV per GPa, though a soft crystal's error per GPa can be many times that."}, "notes": ["Its molecules, chains or layers are only weakly bound to one another, so the modulus, and any slope per GPa, is rough.", "The remaining notes are on the crystal's structure and ground state.", "In a crystal of molecules, the gap in r²SCAN+rVV10 was typically 35 to 45% narrower than by G₀W₀ in our tests."], "caution": "Some of these results are doubtful; see the notes after them.", "values": {"gap_slope_with_pressure_meV_per_GPa": -22.8, "gap_slope_with_log_volume_eV": 0.41, "least_direct_gap_slope_with_log_volume_eV": 0.41, "hydrostatic_bulk_modulus_GPa": 17.8}, "structure": {"cell": {"a": 9.463, "b": 11.623, "c": 8.174}, "sites": [["C", "8c", 0.1493, 0.1555, 0.1101], ["C", "8c", 0.1756, 0.2167, 0.9487], ["C", "8c", 0.2216, 0.1326, 0.8171], ["H", "8c", 0.01, 0.43, 0.974], ["H", "8c", 0.072, 0.0864, 0.095], ["H", "8c", 0.1067, 0.2169, 0.1977], ["H", "8c", 0.1306, 0.4801, 0.1023], ["H", "8c", 0.2473, 0.1191, 0.1577], ["H", "8c", 0.2423, 0.2177, 0.4641], ["B", "4b", 0, 0.7992, 0.25], ["O", "8c", 0.0504, 0.2673, 0.8855], ["O", "8c", 0.1225, 0.1227, 0.7061], ["O", "8c", 0.1663, 0.4195, 0.3125], ["N", "4a", 0.5715, 0, 0]], "relaxed_in": "r²SCAN+rVV10", "starting_structure": "a measured one from the Crystallography Open Database"}, "ground_state": {"method": "r²SCAN+rVV10", "program": "dft", "energy_above_hull_meV_per_atom": 119, "band_gap_eV": 5.3, "magnetic_order": "none"}, "notes_on_the_results": {"notes": ["With 2% less and more volume (steps of 0.02 in ln V), and the shape and atoms relaxed, the pressure changes by +0.38 and −0.33 GPa, which is a bulk modulus of 17.8 GPa. Each 1% of volume changes a by 0.29%, b by 0.36% and c by 0.35%.", "The r²SCAN+rVV10 gap changes by −8 meV when squeezed and by +8 meV when stretched, so dE/d ln V is 0.41 eV and dE/dP is −22.8 meV per GPa.", "The gap stays direct, so the least direct gap has nearly the same slope.", "Its elastic constants didn't settle whether the structure is mechanically stable, and these results are for it with its symmetry kept.", "A slope of under 1 eV in the volume is within the method's error, so even its sign is unsure.", "The remaining notes are on the crystal's structure and ground state.", "Its volume ends 6% smaller than in the measured structure from which it began. The calculation leaves out thermal and zero-point expansion."]}, "run_times": {"this_property": ["r²SCAN+rVV10 relaxation in a fixed cell, 8 runs (52 atoms, 96 k-points): from 30 s (1 step) to 79 s (7 steps) on 16 vCPUs (Intel Xeon), summing to 7.2 min.", "r²SCAN+rVV10 single point with band energies, 3 runs (52 atoms, 3×3×3 k-mesh, bands at 24 k-points): 11 to 15 s each on 16 vCPUs (Intel Xeon), summing to 41 s.", "Together these used 2.1 vCPU-hours."]}}